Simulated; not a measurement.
{"film": "amorphous In–Ga oxide (In:Ga = 1:1)", "defect": "one H in an oxygen vacancy", "method": "Plane-wave PAW DFT in VASP 6.6.1, with the potentials In_d, Ga_d_GW, Zn, O and H, at 450 eV, in a periodic amorphous cell of about 72 metal atoms, made self-consistent at the one k-point (¼, ¼, ¼). Each run begins with a rough one in PBEsol, which in a charged cell gives a BRMIX warning, as it starts from neutral atoms. Every run is a single point at a structure that r²SCAN relaxed in our DFT code, in a cell that a learned potential had quenched. A defect's structure is a minimum from a search about one site. It needn't be the lowest there, nor its charge the stable one. The cell has one defect for about 100 O, and a uniform background cancels any charge. Its O are matched to the perfect film's by the least movement, which also names any vacant site, and a distance from the defect is from the nearest of that site and its H. r²SCAN and LAK are meta-GGAs, and HSE06 is a screened hybrid. A shift is a core electron's binding energy, as XPS sees it, less its element's mean in the perfect cell. An initial-state shift has no hole, and is that of the depth of r²SCAN's 1s level, for the metals too. A shift with the hole comes from the cost in total energy of taking an electron from one atom's O 1s, In 3d, Ga 2p or Zn 2p shell and out of the cell, while the valence electrons relax, without spin, and the atoms and the other core electrons are held. That cost less the 1s level's depth is set against its mean over eight O, or two atoms of that metal, drawn at random from the perfect cell, and the difference is added to the initial-state shift. A defect's cell is aligned with the perfect one on the levels of the half of the atoms that lie furthest from the defect. The atoms described are any hydroxyl's O, the nearest metal to any H on metal and, where electrons are trapped, the nearby metal or pair of metals whose spheres gain most s electrons in r²SCAN. Beside an H, those must also match the metals that hold the electrons in our DFT code. If that leaves no O or no metal, the most changed one is added, which is that within 4 Å whose 1s level the defect moves most, up or down. In, Ga and Zn count as bonded to O within 2.65, 2.35 and 2.5 Å, and to H within 2.45, 2.2 and 2.25, and H to O within 1.3.", "film's_making": "The film is modelled by 8 cubic, periodic and stoichiometric cells of 180 atoms, with no surface and no hydrogen of their own. A learned potential cooled each from a melt, at 10 K/ps from 1,900 to 700 K, at no pressure. r²SCAN relaxed the cells to zero pressure, though a cube keeps a shear stress of about 1 GPa, and aged them: it put a vacancy (neutral, and +2) or a proton at each O, or a hydride beside each metal atom, relaxed, undid that and relaxed again, and kept any form that was over 0.04 eV lower with no O–O or metal–metal bond. A wider search can still find lower ones. A sputtered or ALD film isn't made so, and its structure may differ.", "known_errors": "An initial-state shift can have the wrong sign beside a defect: in our first 450 or so defects, r²SCAN's hole added 0.4 to 1.0 eV at a hydroxyl, and took 0.3 to 1.0 eV from a metal with trapped electrons, 0.2 ± 0.1 from a hydride's metal and 0.1 ± 0.2 from an O beside a vacancy. Beside a charged defect that was alone, with no free carriers, the shifts would be roughly 0.2 eV higher for each positive charge and lower for each negative one, which can be 100% of them, and that isn't added. The few drawn atoms leave the zero of the shifts with a hole unsure by about 0.04 eV, or 8% of a shift of 0.5 eV. In five defects' cells, a cutoff of 600 eV or four k-points moved r²SCAN's shifts by at most 0.01 eV, or 2% of their mean size. Between gases, such shifts were within about 5% of those of PySCF with all electrons, though each metal had only two or three gases. No larger cell was tried, and no second code has repeated a film.", "lab_check": "Against hydroxyls' measured O 1s shifts in eight crystalline hydroxides and oxyhydroxides, r²SCAN's were 14% (0.16 eV) off on average, mostly too small, which passes our bar of 25%. LAK's and HSE06's were 12% off. In amorphous InGaZnO₄, ZnGa₂O₄ and ZnAl₂O₄, seven separations of O 1s from a metal's line, less the same in that metal's own oxide, were 92% (0.23 eV) off in r²SCAN, which misses that bar, though the sources themselves scatter by 0.1 to 0.3 eV. The shifts of metal–metal bonds in GaSe and InSe had the right sign and were 33% too small, but are too few for a test. No shift at a vacancy or a hydride was checked.", "series": "XPS shifts: single H atoms in oxygen vacancies in amorphous In–Ga oxide (In:Ga = 1:1)", "cell": {"name": "cell 8, site 73", "atoms_with_no_defect": "In36 Ga36 O108", "side_Å": 13.16, "film's_density_g/cm³": 6.02}, "charge": "+1", "hydrogen_is": "H on metal", "metals_about_the_vacant_site_in_the_perfect_film": "In2Ga", "atoms_within_4_Å_of_the_defect_or_described_below,_by_their_numbers_in_this_cell,_xyz_in_Å": "the vacant site: 0.12 -0.20 -0.20; H 179: 0.00 0.00 0.00; Ga 62: 0.55 -0.57 1.45; In 16: 1.32 -1.21 -1.74; In 12: -2.04 -0.57 -0.83; O 106: 1.28 -2.20 0.11; O 161: -0.79 -1.43 -2.36; O 170: -0.37 0.58 2.66; O 162: -2.57 0.32 0.94; O 166: 2.37 -0.43 1.95; O 176: -0.11 3.05 0.63; O 89: -1.74 -2.71 -0.04; O 96: -1.85 1.40 -2.10; O 121: 2.48 2.08 0.24; O 99: 0.16 -1.95 2.61; O 95: 3.04 -0.13 -1.70; In 2: -1.48 2.18 1.99; In 35: -1.22 3.18 -1.10; Ga 64: 2.77 1.35 1.94; In 5: -0.32 -3.50 1.33; Ga 46: 3.33 1.59 -1.31; In 8: 3.36 -2.13 0.79", "atoms": [{"line": "O 1s of atom 161", "is": "the most changed O within 4 Å", "neighbours_(and_how_many_O_each_metal_has)": "Ga at 1.96 Å (5 O), In at 2.15 Å (5 O), In at 2.21 Å (4 O), In at 2.31 Å (6 O)", "from_the_defect_Å": 2.65, "in_the_perfect_film": "Ga at 1.89 Å (5 O), In at 2.16 Å (6 O), In at 2.20 Å (6 O), In at 2.37 Å (5 O)", "moved_from_there_Å": 0.16, "initial-state_shift_in_r²SCAN_eV": 1.21, "of_which_the_change_from_the_perfect_film_eV": 0.65, "shift_with_the_hole_eV": {"r²SCAN": 0.9, "LAK": 0.91, "HSE06": 0.94}}, {"line": "Ga 2p of atom 62", "is": "the nearest metal to an H on metal", "neighbours": "O at 1.84, 1.89, 1.91 and 2.24 Å; H at 1.66 Å; nearest metal Ga at 2.98 Å", "from_the_defect_Å": 1.66, "in_the_perfect_film": "O at 1.83, 1.83, 1.84 and 1.89 Å; nearest metal Ga at 2.93 Å", "moved_from_there_Å": 0.19, "initial-state_shift_in_r²SCAN_eV": 0.25, "of_which_the_change_from_the_perfect_film_eV": 0.33, "shift_with_the_hole_eV": {"r²SCAN": 0.04, "LAK": 0.06, "HSE06": 0.04}}], "other_atoms_within_4_Å": {"columns": "the atom (and its neighbours), its distance from the defect in Å, its initial-state shift in r²SCAN, and the change in that from the perfect film, in eV", "rows": ["In 16 (4 O, was 5 O) 2.20 0.67 0.38", "In 12 (5 O and 1 H, was 6 O) 2.28 0.75 0.60", "O 106 (In3Ga, was In3) 2.34 0.09 0.37", "O 170 (InGa2) 2.75 -0.18 -0.21", "O 162 (In2Ga) 2.75 0.01 0.19", "O 166 (InGa2) 3.10 0.44 0.00", "O 176 (In3) 3.12 -0.30 -0.01", "O 89 (In4) 3.12 0.72 0.29", "O 96 (In3Ga) 3.13 0.71 0.09", "O 121 (InGa2) 3.25 0.38 0.03", "O 99 (In2Ga) 3.26 -0.33 -0.05", "O 95 (InGa, was InGa2) 3.29 0.04 0.09", "In 2 (6 O) 3.31 0.19 -0.02", "In 35 (5 O) 3.58 -0.13 -0.01", "Ga 64 (4 O) 3.64 -0.09 -0.01", "In 5 (5 O) 3.67 0.22 0.25", "Ga 46 (4 O) 3.84 0.12 -0.05", "In 8 (6 O) 3.90 0.21 0.08"]}, "initial-state_shifts_in_r²SCAN_of_the_cell's_107_O": {"mean_change_from_the_perfect_film_of_the_11_within_4_Å_eV": 0.13, "greatest_eV": {"here": 1.21, "at_the_same_sites_in_the_perfect_film": 0.91}, "number_over_+0.8_eV": {"here": 4, "at_the_same_sites_in_the_perfect_film": 3}}, "rough_addition_to_the_shifts_beside_the_defect_if_it_were_alone,_with_no_background_or_free_carriers,_as_a_point_charge_in_the_film's_calculated_static_permittivity_eV": 0.2, "mean_seconds_for_one_hole_on_16_vCPUs,_with_the_last_two_starting_from_r²SCAN's_orbitals": {"the start in PBEsol": 268, "r²SCAN": 429, "LAK": 510, "HSE06": 2530}, "run_times": ["r²SCAN ground state, with core levels and field gradients, in VASP, 2 runs (180 atoms): 702 to 722 s each on 16 vCPUs (AMD EPYC).", "single points with a core hole in r²SCAN, then LAK, then HSE06, in VASP, 2 runs (180 atoms): 3,489 to 3,992 s each on 16 vCPUs (AMD EPYC, Intel Xeon).", "LAK ground state, with core levels and field gradients, in VASP (180 atoms): 909 s on 16 vCPUs (AMD EPYC).", "HSE06 ground state, with core levels and field gradients, in VASP (180 atoms): 2,808 s on 16 vCPUs (Intel Xeon)."]}